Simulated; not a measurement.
{"formula": "MgNi2Sn", "space_group": "P6_3/mmc", "property": "orbital make-up of the electronic states", "method": {"name": "r²SCAN, with Löwdin's projections of the states", "program": "our DFT code", "known_error": "In our tests on 61 crystals, our DFT code and VASP agreed within 0.05 eV on a centre and 1 point on a share nine times in ten, but another choice of orbitals often changes a share by 10 to 60% of itself, and typically moves a centre by 0.1 eV, or by 0.3 for an early metal's d and 0.7 for a metal's p."}, "notes": ["Our DFT code projects the states on free atoms' orbitals, made orthogonal by Löwdin's method, and our own script averages over energy, so counts and shares are approximate.", "A shell's centre is the mean energy of the middle 80% of its filled states, over all its element's atoms, and its marks are the means around their 10% and 90% points. Its count includes its share of the bonds, so a formally empty shell has one too.", "Energies are from the Fermi level, and states are counted down to −12 eV, or −17 for Sn 5s and Sn 5p. A shell may have gaps between its marks, so its centre is a mean and needn't be a level. Weight in a distant band can pull a mark far out, and the centre too.", "Densities of states are of both spins, and are converged to about 5%, except beside narrow peaks and in dips. Those at the Fermi level are averaged over about 0.1 eV, so beside a steep edge they take in its tail.", "The rest of the states lies in shells that aren't named, such as most elements' outer s, or in no orbital, as between the atoms. Most metals' empty p shells aren't projected on, so their neighbours' counts and shares take in part of that weight.", "These states are calculated without spin–orbit coupling, which would split Sn 5p."], "caution": "The crystal's structure or ground state is in some doubt; see the notes after the results.", "values": {"filled_shells": {"Ni 3d": {"electrons_per_atom": 9.0, "centre_eV": -1.68, "lower_mark_eV": -3.0, "upper_mark_eV": -0.7}, "Sn 5s": {"electrons_per_atom": 1.6, "centre_eV": -8.12, "lower_mark_eV": -9.8, "upper_mark_eV": -3.3}, "Sn 5p": {"electrons_per_atom": 3.3, "centre_eV": -3.69, "lower_mark_eV": -5.9, "upper_mark_eV": -0.9}}, "states_at_the_fermi_level_per_eV_per_atom": 0.58, "mean_states_per_eV_per_atom_in_ranges_from_the_fermi_level": {"−1.5 to 0 eV": 1.42, "−0.3 to 0 eV": 0.65, "0 to 0.3 eV": 0.49, "0 to 1.5 eV": 0.31}, "shares_at_the_fermi_level_percent": {"Ni 3d": 55, "Sn 5p": 22, "Sn 5s": 2, "the rest": 21}, "states_at_the_fermi_level_per_eV_per_atom_of_its_element": {"Ni 3d": 0.63, "Sn 5s": 0.054, "Sn 5p": 0.5}}, "structure": {"cell": {"a": 4.237, "c": 7.891}, "sites": [["Mg", "2c", "1/3", "2/3", 0.25], ["Ni", "4f", "1/3", "2/3", 0.5861], ["Sn", "2a", 0, 0, 0]], "relaxed_in": "r²SCAN", "starting_structure": "a calculated one from the Open Quantum Materials Database"}, "ground_state": {"method": "r²SCAN", "program": "our DFT code", "energy_above_hull_meV_per_atom": 50, "magnetic_order": "none"}, "notes_on_the_results": {"notes": ["Within 1.5 eV of the Fermi level the density of states, per eV and atom and averaged over about 0.1 eV, is highest (2.76) at the lower end of that range. Within 1.5 eV of the Fermi level it is lowest (0.20) at +1.40 eV.", "The remaining notes are on the crystal's structure and ground state.", "Another structure of this formula, a measured one (COD 1522736) in space group Fm-3m, lies 36 meV per atom below the crystal."]}, "run_times": {"this_property": ["Our DFT code, r²SCAN single point with density of states (8 atoms, 500 k-points, 2,916-point k-mesh for the density of states): 26 s on 4 vCPUs (AMD EPYC)."]}}